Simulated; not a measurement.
{"formula": "Cs2LiCrS4", "space_group": "Fddd", "property": "Bader charges", "method": {"name": "r²SCAN+rVV10, with Bader's analysis of the density", "program": "our DFT code", "known_error": "In our tests on over 100 crystals, our DFT code's and VASP's mean charges of an element differed by 0.01 e in the median, and by about 0.3 e at most, in perchlorates, where our DFT code's match a calculation with all the electrons."}, "notes": ["A Bader charge is not an oxidation state: in a salt it's usually smaller, and in an alloy it also counts how the atoms share the space.", "Our own script averages the atoms' charges, and gives any maximum of the density on a bond between two like atoms of a non-metal or metalloid to those atoms.", "Electrons between the atoms, as in an electride, count as an atom's unless the density has a maximum there.", "The remaining notes are on the crystal's structure and ground state.", "Without a U, r²SCAN+rVV10 can turn an insulating sulfide or selenide with moments into a metal, as r²SCAN did GaV₄S₈ in our tests, though most such metals had no gap in HSE06 either.", "r²SCAN+rVV10 can give a metal moments that are too large, or that the real one lacks, and can choose the wrong order."], "structure": {"origin_choice": 2, "cell": {"a": 5.738, "b": 13.416, "c": 24.109}, "sites": [["Cs", "16g", 0.125, 0.125, 0.3003], ["Li", "8a", 0.125, 0.125, 0.125], ["Cr", "8b", 0.125, 0.125, 0.625], ["S", "32h", 0.0925, 0.2838, 0.8249]], "relaxed_in": "r²SCAN+rVV10", "starting_structure": "a calculated one from the Alexandria database"}, "values": {"mean_charges_e": {"Cs": 0.83, "Li": 0.87, "Cr": 1.36, "S": -0.97}, "mean_basin_volumes_Å3": {"Cs": 38.4, "Li": 3.3, "Cr": 10.0, "S": 35.5}}, "ground_state": {"method": "r²SCAN+rVV10", "program": "our DFT code", "energy_above_hull_meV_per_atom": 66, "magnetic_order": "ferromagnetic"}, "run_times": {"this_property": ["Our DFT code, r²SCAN+rVV10 single point with Bader charges (16 atoms, 240 k-points, spin-polarised): 42 s on 16 vCPUs (AMD EPYC)."]}}